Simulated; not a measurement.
{"formula": "BeO", "space_group": "P6_3mc", "property": "an insulator's onset of absorption, refractive index and limiting solar efficiency", "method": {"name": "an absorption spectrum, starting from the crystal as relaxed in r²SCAN", "program": "dft", "settings": {"gap": "G0W0", "wavelength": 589, "thickness": 500}, "run_in": "r²SCAN", "by_quantity": ["optical gap: r²SCAN with independent particles and G₀W₀'s gap, where absorption reaches 1 per μm", "band gap: G₀W₀ from r²SCAN", "birefringence: r²SCAN with independent particles and G₀W₀'s gap, at 589 nm; in size", "birefringence: r²SCAN with independent particles and G₀W₀'s gap, at long wavelengths; in size", "electronic permittivity: r²SCAN with independent particles and G₀W₀'s gap; a mean over directions", "refractive index: r²SCAN with independent particles and G₀W₀'s gap, at 589 nm; a mean over directions", "refractive index: r²SCAN with independent particles and G₀W₀'s gap, at long wavelengths; a mean over directions"], "in_general": "Direct transitions are summed as independent particles, usually on r²SCAN's bands, and all are moved by one shift, to the chosen method's least direct gap. Excitons, local fields, phonons and spin–orbit coupling are left out. Abbe numbers are typically a quarter too high, and absorption near the edge is often only half the measured. The DFT code gives the shifted dielectric function and the gap's transitions, from few k-points, since it interpolates by k·p theory. Our own scripts work out the absorption, indices, Kane energy and a film's limiting efficiency under NREL's ASTM G173 spectrum.", "caveats": ["A shift to G₀W₀'s gap, with no excitons to draw the absorption back down, tends to make the index and its dispersion too low, most where the gap is wide."]}, "notes": ["A shift to G₀W₀'s gap, with no excitons to draw the absorption back down, tends to make the index and its dispersion too low, most where the gap is wide. Our tests of the index and the Abbe number were with HSE06's gap."], "values": {"photon_energy_at_which_absorption_reaches_1_per_μm_in_eV": 11.2, "height_of_the_onset_of_absorption_above_the_band_gap_in_eV": 0.02, "Kane_energy_of_the_transition_across_the_least_direct_gap_in_eV": 4.8, "spread_of_the_onset_of_absorption_between_polarisations_in_eV": 0.04, "absorption_coefficient_at_589_nm_in_per_μm": 0, "limiting_solar_efficiency_of_a_film_500_nm_thick_in_%": 0, "refractive_index_at_589_nm": 1.64, "refractive_index_at_589_nm_if_that_lies_below_the_direct_gap": 1.64, "long-wave_refractive_index_by_independent_particles": 1.63, "electronic_permittivity_by_independent_particles": 2.65, "birefringence_at_589_nm": 0.012, "birefringence_at_589_nm_if_that_lies_below_the_direct_gap": 0.012, "long-wave_birefringence_by_independent_particles": 0.011, "Abbe_number": 133.0, "band_gap_by_G₀W₀_to_which_the_spectrum_is_moved_in_eV": 11.18}, "structure": {"cell": {"a": 2.69, "c": 4.37}, "sites": [["Be", "2b", "1/3", "2/3", 0], ["O", "2b", "1/3", "2/3", 0.3777]], "relaxed_in": "r²SCAN", "starting_structure": "a measured one from the Crystallography Open Database"}, "notes_on_the_results": {"notes": ["Optical spectrum by independent particles, in the DFT code with r²SCAN, without excitons, local fields, phonons or spin–orbit coupling. Every transition is moved up by 2.63 eV, which makes the least direct gap the same as in G₀W₀ from r²SCAN, 11.18 eV. That is also its band gap.", "The transition across r²SCAN's least direct gap, at Γ, is allowed: its Kane energy 2|p|²/m is 4.80 eV, as a mean over polarisations (0.00 across c and 14 along c). Another strong one lies only 0.04 eV higher, and isn't counted.", "Averaged over polarisations, absorption reaches 1 per μm (10⁴ cm⁻¹) at 11.20 eV, which is 0.02 eV above the band gap of 11.18 eV, and 10 per μm at 11.47 eV. At 589 nm (2.10 eV) there is none.", "The polarisations' onsets lie close together: their spread, from where one reaches 1 per μm to where all do, is 0.04 eV.", "Up to 18 eV, the mean ε₂ has a peak of 5.5 at 14.9 eV.", "With the ions held, the mean permittivity is 2.65 in the static limit, for a long-wave index of 1.63 and a birefringence of 0.011. At 589 nm the mean refractive index is 1.64 (1.63 across c and 1.64 along c), with a birefringence of 0.012. The mean index rises by 0.0048 from 656 to 486 nm, for an Abbe number of 133.0.", "So wide a gap takes little sunlight: a film 500 nm thick would have a limiting efficiency of 0.0%."]}, "run_times": {"this_calculation": ["G₀W₀@r²SCAN quasiparticle energies with their ground state, 6 runs (4 atoms): from 2 s (18 k-points, 70 bands, 100 eV screening cutoff) to 3.9 min (18 k-points, 924 bands, 600 eV screening cutoff) on 4 vCPUs (Intel Xeon), summing to 5.9 min.", "r²SCAN single point with band energies (4 atoms, 486 k-points, bands at 37 k-points): 1 s on 4 vCPUs (Intel Xeon).", "r²SCAN single point with independent-particle optics, 2 runs (4 atoms, 847 k-points): 2 s (1 k-point for the optics, 9 empty bands) and 6 s (11 empty bands) on 4 vCPUs (Intel Xeon).", "Together these used 24 vCPU-minutes."]}}